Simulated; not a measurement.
{"formula": "WTe2", "space_group": "P6_3/mmc", "property": "lattice thermal conductivity", "of": {"temperature_K": 300}, "method": {"name": "the phonons' Boltzmann equation with three-phonon, four-phonon and isotope scattering, and wave-like tunnelling between branches, on forces from r²SCAN+rVV10", "program": "The DFT code, phono3py 4.13 and FourPhonon 1.3, with our own scripts for the force constants", "known_error": "In our test of r²SCAN+rVV10 near 300 K on 14 crystals of layers or chains, and none of molecules, it was typically a factor of 1.4 from the measured value, and mostly too high."}, "notes": ["The conductivity is a mean over directions, for the perfect lattice as it is at 0 K, whether or not that survives to this temperature.", "The force constants were fitted to the forces in 92 randomly displaced supercells, with Born charges found by perturbation theory with r²SCAN.", "Across weak bonds the value is the least sure: in three layered crystals, other random supercells moved it by 11 to 24%, and the ratio of the best direction to the worst by up to 37%.", "The strongest bonds set the cubic forces' share, which says little of a loosely held atom.", "The carriers' medians are weighted by the heat that each mode carries, and that of the free path needn't be the product of the other two. These medians follow whichever modes still carry the heat, so more scattering can raise them.", "The carriers' speed along a direction is only its part that way, and the figures that name no direction are of the mean.", "Branches are counted from the lowest at each wavevector.", "The phonons' mesh has 2,205 wavevectors, and a listed mode's share of the heat is that of all its equivalent wavevectors together. The modes nearest Γ also stand for the longer waves that the mesh misses, so their shares, and those of the lowest frequencies, depend on the mesh.", "The grains' walls are taken to scatter every phonon.", "Wavevectors q are in the reciprocal axes of the conventional cell.", "The values leave out spin–orbit coupling.", "The remaining notes are on the crystal's structure and ground state.", "A real form can lie above another if it is made at high pressure or temperature. DFT can also misrank two forms, as r²SCAN puts rutile above anatase, and hcp Co above bcc.", "Without spin–orbit coupling, a narrow gap in r²SCAN+rVV10 of a compound of Sb, Te, Hg or Tl can be too wide as well as too narrow.", "With spin–orbit coupling a gap in r²SCAN+rVV10 is usually too narrow, so it needn't be nearer the real one than the gap without."], "caution": "The crystal's structure or ground state is in some doubt; see the notes after the results.", "structure": {"cell": {"a": 3.539, "c": 14.212}, "sites": [["W", "2c", "1/3", "2/3", 0.25], ["Te", "4f", "1/3", "2/3", 0.6234]], "relaxed_in": "r²SCAN+rVV10", "starting_structure": "a calculated one from the Materials Project"}, "values": {"conductivity_W_per_m_K": 18, "conductivity_by_axis_W_per_m_K": {"a": 26, "b": 26, "c": 2.3}, "isotopically_pure_conductivity_W_per_m_K": 19, "conductivity_in_100_nm_grains_W_per_m_K": 8.5, "lattice_thermal_diffusivity_mm2_per_s": 12, "isochoric_heat_capacity_MJ_per_m3_K": 1.54, "heat_carriers": {"median_free_path_nm": 120, "median_speed_km_per_s": 2.1, "median_lifetime_ps": 47, "percent_of_heat_capacity_that_carries_half_the_heat": 3.2}, "heat_carriers_along_the_best_direction": {"median_speed_km_per_s": 1.7, "median_lifetime_ps": 46, "percent_of_heat_capacity_that_carries_half_the_heat": 2.2}, "heat_carriers_along_the_worst_direction": {"median_speed_km_per_s": 0.88, "median_lifetime_ps": 130, "percent_of_heat_capacity_that_carries_half_the_heat": 0.23}, "frequency_below_which_heat_is_carried_cm-1": {"50%": 49, "90%": 85}, "percent_of_heat_by_frequency_cm-1": {"0 to 20": 9, "20 to 30": 16, "30 to 40": 14, "40 to 50": 12, "50 to 60": 14, "60 to 70": 13, "70 to 80": 9, "80 to 90": 5, "90 to 100": 4, "over 100": 3}, "percent_of_heat_by_branch": {"1": 17, "2": 16, "3": 20, "4": 13, "5": 19, "6": 13, "7 to 18": 3}, "modes_that_carry_the_most_heat": [{"branch": 3, "at": "q = (1/21, 0, 1/5)", "equivalent_wavevectors": 12, "frequency_cm-1": 21, "speed_km_per_s": 3.5, "lifetime_ps": 210, "percent_of_heat": 3.3}, {"branch": 3, "at": "q = (1/21, 0, 0)", "equivalent_wavevectors": 6, "frequency_cm-1": 19, "speed_km_per_s": 3.7, "lifetime_ps": 260, "percent_of_heat": 2.7}, {"branch": 5, "at": "q = (1/21, 0, 2/5)", "equivalent_wavevectors": 12, "frequency_cm-1": 24, "speed_km_per_s": 2.8, "lifetime_ps": 150, "percent_of_heat": 1.4}, {"branch": 5, "at": "q = (2/21, 1/21, 1/5)", "equivalent_wavevectors": 24, "frequency_cm-1": 50, "speed_km_per_s": 3.2, "lifetime_ps": 62, "percent_of_heat": 1.4}, {"branch": 5, "at": "q = (1/21, 1/21, 1/5)", "equivalent_wavevectors": 12, "frequency_cm-1": 34, "speed_km_per_s": 3.4, "lifetime_ps": 88, "percent_of_heat": 1.2}, {"branch": 2, "at": "q = (1/21, 0, 1/5)", "equivalent_wavevectors": 12, "frequency_cm-1": 14, "speed_km_per_s": 2.1, "lifetime_ps": 200, "percent_of_heat": 1.2}, {"branch": 5, "at": "q = (2/21, 1/21, 2/5)", "equivalent_wavevectors": 24, "frequency_cm-1": 51, "speed_km_per_s": 3.0, "lifetime_ps": 53, "percent_of_heat": 1.1}, {"branch": 5, "at": "q = (2/21, 0, 1/5)", "equivalent_wavevectors": 12, "frequency_cm-1": 39, "speed_km_per_s": 3.4, "lifetime_ps": 79, "percent_of_heat": 1.0}], "heat_capacity_weighted_anharmonic_linewidth_percent_of_frequency": 0.33, "cubic_forces_at_classical_thermal_displacements_percent_of_harmonic": 13, "four_phonon_percent_of_heat_carrying_phonons_scattering": 4, "tunnelling_percent_of_conductivity": 0}, "ground_state": {"method": "r²SCAN+rVV10", "program": "dft", "energy_above_hull_meV_per_atom": 30, "magnetic_order": "none"}, "notes_on_the_results": {"notes": ["The conductivity would be 5% higher without four-phonon scattering, and 12% lower in the relaxation-time approximation.", "Our own correction for the longest sound waves, which phono3py's mesh samples poorly, gives 5% of the conductivity.", "A separate calculation of its harmonic spectrum, by frozen waves, found no imaginary mode at its own wavevectors.", "The remaining notes are on the crystal's structure and ground state.", "The crystal lies 30 meV per atom above another structure of this formula, one from the Materials Project in space group Pmn2_1."]}, "run_times": {"this_property": ["Drawing of randomly displaced supercells: 1 s on 4 vCPUs (AMD EPYC).", "r²SCAN+rVV10 single point, 80 runs: from 9 s (24 atoms, 15 k-points) to 20 s (30 atoms, 24 k-points) on 16 vCPUs (AMD EPYC), summing to 17 min.", "r²SCAN+rVV10 single point, 16 runs (18 atoms): from 13 s (18 k-points) to 18 s (20 k-points) on 4 vCPUs (AMD EPYC), summing to 4.1 min.", "r²SCAN DFPT permittivity and Born charges with their ground state (6 atoms, 243 k-points, 243-point k-mesh for the density and further k-points of its own for the field's response): 17 s on 16 vCPUs (AMD EPYC).", "phono3py and FourPhonon, phonon Boltzmann transport with three-phonon scattering and randomly sampled four-phonon processes, after a fit of force constants to given forces (6 atoms, 2,205 three-phonon q-points): 4.7 min on 16 vCPUs (AMD EPYC).", "Together these used 6.2 vCPU-hours."]}}